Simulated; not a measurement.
{"formula": "MoI2", "space_group": "Cmce", "property": "relaxed structure and ground state", "method": {"name": "PBE", "program": "VASP 6.6.1", "in_general": "The crystal is relaxed with density functional theory in VASP, a plane-wave PAW code, using PBE, a GGA functional, with spin. DFT starts from a learned potential's guess (PET-MAD or PET-OMat) where that lies near the starting structure, and from the starting structure too where the guess goes far. A few collinear magnetic orders are tried wherever a moment survives, and the relaxation keeps the starting symmetry unless such an order lowers it. All this is at 0 K, for perfectly ordered crystals, without zero-point energy, spin–orbit coupling, a Hubbard U or long-range dispersion forces. VASP gives the energies, forces and stresses, and our own optimiser moves the atoms and the cell, with the stress corrected for the finite cutoff.", "caveats": ["Spin–orbit coupling, which is left out, may narrow this gap. In our tests on 207 iodides, pooled over methods from PBE and r²SCAN to hybrids and G₀W₀, it took 0.2 eV off the gap in the median, and up to 0.5."]}, "values": {"volume_Å3_per_atom": 40.22, "density_g_per_cm3": 4.81, "formation_energy_eV_per_atom": -0.395, "band_gap_eV": 1.69, "least_direct_gap_eV": 1.69, "magnetic_order": "none"}, "structure": {"cell": {"a": 17.476, "b": 12.877, "c": 12.868}, "sites": [["Mo", "8d", 0.1086, 0, 0], ["Mo", "8f", 0, 0.0692, 0.1299], ["Mo", "8f", 0, 0.1299, 0.9309], ["I", "8d", 0.2714, 0, 0], ["I", "8f", 0, 0.1607, 0.3394], ["I", "16g", 0.1127, 0.0637, 0.7922], ["I", "16g", 0.1127, 0.2076, 0.0637]], "relaxed_in": "PBE", "starting_structure": "a measured one from the Crystallography Open Database", "before_relaxation": {"space_group": "Cmce", "cell": {"a": 15.803, "b": 12.562, "c": 12.562}, "sites": [["Mo", "8d", 0.1193, 0, 0], ["Mo", "8f", 0, 0.0654, 0.1356], ["Mo", "8f", 0, 0.1357, 0.9347], ["I", "8d", 0.2968, 0, 0], ["I", "8f", 0, 0.1505, 0.3492], ["I", "16g", 0.1233, 0.0736, 0.7915], ["I", "16g", 0.1237, 0.2086, 0.0733]]}}, "measured": ["Measured at an unlisted temperature: a = 15.803 Å, b = 12.562 Å and c = 12.562 Å (Zhurnal Neorganicheskoi Khimii 26, 1964, 1981; COD 1529547). The relaxed volume is 16.1% larger. In the measured cell, the relaxed fractional coordinates put the farthest atom 0.40 Å from its measured place."], "notes_on_the_results": {"notes": ["Relaxed MoI₂: space group Cmce, 36 atoms in the primitive cell, 40.22 Å³ per atom, 4.81 g/cm³", "Neighbours: Mo1, Mo2 and Mo3 have 4 Mo at 2.68 Å and 5 I at 2.79 to 2.94 Å. I1 has 1 Mo at 2.85 Å. I2 has 2 Mo at 2.94 Å (137° apart). I3 and I4 have 3 Mo at 2.79 to 2.80 Å.", "The strongest bonds, judged by their lengths, form layers, and the shortest contact between those is I–I at 4.35 Å.", "DFT ends in this structure both from the starting structure and from a learned potential's guess.", "Formation energy: −0.395 eV per atom, from bcc Mo (space group Im-3m) and solid I₂ (space group Cmce).", "Magnetism: no moments survive from a start with parallel spins.", "Band gap (PBE): 1.69 eV, direct, at a point near k = (0, 0.33, 0.33). The conduction bands are as low at the zone-boundary point k = (0.5, 0.5, 0.5), to within 0.01 eV. Spin–orbit coupling, which is left out, may narrow this gap. In our tests on 207 iodides, pooled over methods from PBE and r²SCAN to hybrids and G₀W₀, it took 0.2 eV off the gap in the median, and up to 0.5. Here k is in the reciprocal axes of the conventional cell."]}, "run_times": {"this_calculation": ["The learned potential PET-MAD, first guess at the structure, which DFT may not use (36 atoms): 13 s on 4 vCPUs (Intel Xeon).", "VASP, PBE single point, 2 runs (36 atoms, 4 k-points, spin-polarised, light settings): 4.3 to 6.0 min each on 32 vCPUs (AMD EPYC).", "The learned potential PET-OMat, finite-difference Hessian to precondition DFT's relaxation, 5 runs (36 atoms): 10 to 12 s each on 4 vCPUs, summing to 54 s.", "VASP, PBE relaxation, 5 runs (36 atoms): from 11 min (4 k-points, 3 steps) to 28 min (4 k-points, 10 steps) on 32 vCPUs, summing to 91 min.", "VASP, PBE single point with band energies (36 atoms, 8 k-points, bands at 114 k-points): 49 min on 32 vCPUs (Intel Xeon).", "Together these used 80 vCPU-hours."]}}